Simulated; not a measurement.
{"formula": "LaPd4Pt2", "space_group": "I4/mmm", "property": "surface energy and work function", "of": {"face": "(1 0 0)", "termination": "2 Pd, with LaPt2 at 1.38 Å beneath it as cut"}, "method": {"name": "r²SCAN on a slab", "program": "dft", "known_error": "In our r²SCAN tests, work functions were 0.2 eV too low on average and up to 0.7 (37 faces of 16 crystals), and five elements' mean surface energies within 21% of measurement; compounds' are untested."}, "notes": ["The surface stress is rough: in our test on one face of a metal, it went from 0.8 to 1.9 N/m with the mesh and the thickness.", "The cut breaks 22.1 Pd–Pt (2.77 Å), 11.0 La–Pd (2.82 Å) and 11.0 Pd–Pd (2.82 Å) bonds per nm², for the two new faces together.", "The slab is bare and stoichiometric. A learned potential (PET-OMat) chose its cut and starting positions, from which r²SCAN relaxed it. A reconstruction may have been missed, and no other thickness was tried.", "The values leave out spin–orbit coupling."], "structure": {"cell": {"a": 6.76, "c": 5.364}, "sites": [["La", "2a", 0, 0, 0], ["Pd", "8h", 0.2953, 0.2953, 0], ["Pt", "4d", 0, 0.5, 0.25]], "relaxed_in": "r²SCAN", "starting_structure": "a calculated one from the Alexandria database", "slab": {"atoms": 28, "thickness_A": 13.5, "surface_cell": {"a": 5.36, "b": 6.76, "gamma": 90.0}}}, "values": {"surface_energy_J_per_m2": 1.67, "work_function_eV": 4.34, "tensile_surface_stress_averaged_over_directions_N_per_m": 2.1, "outer_atoms_move_out_from_slab_middle_A": {"Pd": -0.17}}, "ground_state": {"method": "r²SCAN", "program": "dft", "energy_above_hull_meV_per_atom": 28, "magnetic_order": "none"}, "run_times": {"this_property": ["The learned potential PET-OMat, first guess at the structure, which DFT may not use (7 atoms): 14 s on 4 vCPUs (AMD EPYC).", "The learned potential PET-OMat, screening and relaxations of candidate slabs, 3 runs (at most 112 atoms): from 51 s (1 face) to 4.2 min (12 faces) on 16 vCPUs, summing to 6.0 min.", "r²SCAN relaxation in a fixed cell, 4 runs (cell with vacuum): from 15 s (21 atoms, 49 k-points, 4 steps) to 95 s (28 atoms, 49 k-points, 4 steps) on 16 vCPUs, summing to 3.9 min.", "r²SCAN single point, 5 runs: from 21 s (21 atoms, 121 k-points, cell with vacuum) to 57 s (56 atoms, 56 k-points, cell with vacuum) on 16 vCPUs (AMD EPYC), summing to 2.5 min.", "r²SCAN single point, 3 runs (7 atoms): from 28 s (1,600 k-points) to 51 s (1,760 k-points) on 4 vCPUs (AMD EPYC), summing to 1.8 min.", "Together these used 3.4 vCPU-hours.", "These runs were for 4 cuts of its faces together."]}}